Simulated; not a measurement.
{"formula": "CaPbMo2O8", "space_group": "P-3m1", "property": "spin–orbit splittings at the band edges", "method": {"name": "r²SCAN with spin–orbit coupling", "program": "dft", "known_error": "In our tests on 11 semiconductors with no atom heavier than tellurium, r²SCAN's split-off energies were typically 5% under the measured ones (in Carrier and Wei, arXiv:cond-mat/0403409), while its gaps are usually too narrow, and its spin splittings have had only one test against measurement (Sakano et al., arXiv:1205.3005)."}, "notes": ["The bands, and so the gap, were made self-consistent with spin–orbit coupling, with no atom moved.", "The crystal has an inversion, which with time reversal keeps every level twofold, so no band's spins are split.", "The remaining notes are on the crystal's structure and ground state.", "In a wide-gap oxide of Ti, V, Nb, Ta, Mo or W, the gap in r²SCAN is typically 0 to 15% below the measured edge of absorption, by our tests.", "With spin–orbit coupling a gap in r²SCAN is usually too narrow, so it needn't be nearer the real one than the gap without."], "structure": {"cell": {"a": 5.917, "c": 7.066}, "sites": [["Ca", "1a", 0, 0, 0], ["Pb", "1b", 0, 0, 0.5], ["Mo", "2d", "1/3", "2/3", 0.2992], ["O", "2d", "1/3", "2/3", 0.5436], ["O", "6i", 0.1675, 0.8325, 0.2228]], "relaxed_in": "r²SCAN", "starting_structure": "a calculated one from the Alexandria database"}, "values": {"r²SCAN_gap_without_the_coupling_eV": 3.87, "r²SCAN_gap_with_the_coupling_eV": 3.48, "valence_top_at": "A", "conduction_bottom_at": "A", "valence_spin_splitting_meV": 0, "valence_spin_splitting_coefficient_α_eV_Å": 0, "conduction_spin_splitting_meV": 0, "conduction_spin_splitting_coefficient_α_eV_Å": 0}, "ground_state": {"method": "r²SCAN", "program": "dft", "energy_above_hull_meV_per_atom": 85, "magnetic_order": "none"}, "notes_on_the_results": {"notes": ["Without the coupling, neither edge is a threefold level that lies clear of the other bands, so no split-off energy is given."]}, "run_times": {"this_property": ["r²SCAN+SOC single point with band energies (12 atoms, 4×4×4 k-mesh, with a search for the band edges over many further k-points): 7 s on 16 vCPUs (Intel Xeon)."]}}